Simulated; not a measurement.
{"formula": "NiRuSb4", "space_group": "P2/m", "property": "Bader charges", "method": {"name": "r²SCAN, with Bader's analysis of the density", "program": "our DFT code", "known_error": "In our tests on over 100 crystals, our DFT code's and VASP's mean charges of an element differed by 0.01 e in the median, and by about 0.3 e at most, in perchlorates, where our DFT code's match a calculation with all the electrons."}, "notes": ["A Bader charge is not an oxidation state: in a salt it's usually smaller, and in an alloy it also counts how the atoms share the space.", "Our own script averages the atoms' charges, and gives any maximum of the density on a bond between two like atoms of a non-metal or metalloid to those atoms.", "Electrons between the atoms, as in an electride, count as an atom's unless the density has a maximum there.", "The values leave out spin–orbit coupling.", "The remaining notes are on the crystal's structure and ground state.", "The magnetic orders were compared without spin–orbit coupling, which is strong on Ru, and can change which is lowest.", "r²SCAN can give a metal moments that are too large, or that the real one lacks, and can choose the wrong order."], "caution": "The crystal's structure or ground state is in some doubt; see the notes after the results.", "values": {"mean_charges_e": {"Ni": -0.24, "Ru": -0.42, "Sb": 0.16}, "mean_basin_volumes_Å3": {"Ni": 13.8, "Ru": 18.6, "Sb": 24.0}}, "structure": {"cell": {"a": 5.707, "b": 3.45, "c": 6.533, "beta": 90.18}, "sites": [["Ni", "1a", 0, 0, 0], ["Ru", "1h", 0.5, 0.5, 0.5], ["Sb", "2m", 0.1895, 0, 0.6432], ["Sb", "2n", 0.2996, 0.5, 0.1365]], "relaxed_in": "r²SCAN", "starting_structure": "a calculated one from the Open Quantum Materials Database"}, "ground_state": {"method": "r²SCAN", "program": "our DFT code", "energy_above_hull_meV_per_atom": 34, "magnetic_order": "antiferromagnetic", "kind_of_order_is_decided_in_this_method": false}, "notes_on_the_results": {"notes": ["The remaining notes are on the crystal's structure and ground state.", "The magnetic order is undecided, since the lowest states are too close to rank with confidence."]}, "run_times": {"this_property": ["Our DFT code, r²SCAN single point with Bader charges (12 atoms, 336 k-points, spin-polarised): 61 s on 16 vCPUs (AMD EPYC)."]}}